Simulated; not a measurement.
{"formula": "SnO2", "space_group": "Pbcn", "property": "Seebeck coefficient against doping and temperature", "of": {"carriers": "holes"}, "method": {"name": "Boltzmann equation at a constant relaxation time, on HSE06's bands with spin–orbit coupling", "program": "The DFT code and BoltzTraP2 26.3.1", "known_error": "In our only tests with gaps over 1 eV in r²SCAN, on three oxides and TiCoSb, whose gaps reach 2.2 eV, it fell short of all 14 measured coefficients, typically by a third. Our tests had bands that were fitted to HSE06's levels at fewer k-points."}, "notes": ["Each mass is that of one parabolic band with as many holes and the same conductivity or Seebeck coefficient.", "The values without an axis are for grains of all orientations side by side.", "While one sign of carrier conducts, the coefficient depends on how the relaxation time changes with energy, and not on its length. The second set of values has scattering in proportion to the density of states, which in doped crystals missed measurements by more, nearly always falling short, and sometimes had the wrong sign.", "Doping only moves the Fermi level in the static crystal's bands, which is crude at 10²¹ per cm³. Phonon drag and polarons are left out, and whether the crystal can be so doped or so heated isn't calculated.", "The remaining notes are on the crystal's structure and ground state.", "The gap of an oxide of Zn, Cd, In or tetravalent Sn in r²SCAN is often half the real one."], "caution": "Some of these results are doubtful; see the notes after them.", "structure": {"cell": {"a": 4.731, "b": 5.745, "c": 5.239}, "sites": [["Sn", "4c", 0, 0.1651, 0.25], ["O", "8d", 0.2298, 0.1077, 0.5789]], "relaxed_in": "r²SCAN", "starting_structure": "a calculated one from the Open Quantum Materials Database"}, "values": {"net_doping_per_cm3": [1e+18, 1e+19, 1e+20, 1e+21], "seebeck_coefficient_microvolt_per_K": {"300 K": [822, 624, 427, 244], "600 K": [902, 703, 505, 308], "900 K": [927, 729, 530, 331]}, "seebeck_coefficient_with_scattering_by_density_of_states_microvolt_per_K": {"300 K": [706, 508, 313, 148], "600 K": [857, 659, 461, 273], "900 K": [915, 716, 518, 323]}, "seebeck_coefficient_by_axis_microvolt_per_K": {"a": {"300 K": [847, 649, 452, 267], "600 K": [917, 718, 520, 322], "900 K": [934, 736, 538, 338]}, "b": {"300 K": [794, 596, 400, 217], "600 K": [880, 681, 483, 286], "900 K": [911, 712, 514, 316]}, "c": {"300 K": [841, 642, 446, 258], "600 K": [911, 712, 514, 316], "900 K": [938, 740, 542, 343]}}, "conductivity_over_relaxation_time_1e18_per_ohm_m_s": {"300 K": [0.0066, 0.066, 0.65, 6.0], "600 K": [0.0052, 0.052, 0.52, 5.1], "900 K": [0.0045, 0.045, 0.45, 4.5]}, "conductivity_over_relaxation_time_by_axis_1e18_per_ohm_m_s": {"a": {"300 K": [0.0074, 0.074, 0.74, 7.1], "600 K": [0.0069, 0.069, 0.69, 6.8], "900 K": [0.0063, 0.063, 0.63, 6.3]}, "b": {"300 K": [0.0091, 0.091, 0.9, 7.9], "600 K": [0.0058, 0.058, 0.58, 5.6], "900 K": [0.0047, 0.047, 0.46, 4.5]}, "c": {"300 K": [0.0033, 0.033, 0.32, 3.1], "600 K": [0.0028, 0.028, 0.28, 2.8], "900 K": [0.0026, 0.026, 0.26, 2.6]}}, "fermi_level_below_the_valence_band_top_eV": {"300 K": [-0.17, -0.11, -0.05, 0.01], "600 K": [-0.41, -0.3, -0.18, -0.05], "900 K": [-0.67, -0.49, -0.31, -0.13]}, "conductivity_mass_in_electron_masses": {"300 K": [4.3, 4.3, 4.3, 4.7], "600 K": [5.4, 5.4, 5.4, 5.5], "900 K": [6.2, 6.2, 6.2, 6.3]}, "seebeck_mass_in_electron_masses": {"300 K": [13, 13, 13, 14], "600 K": [12, 12, 12, 12], "900 K": [9.6, 9.6, 9.6, 9.4]}, "highest_power_factor_over_relaxation_time_1e10_W_per_m_K2_s": {"300 K": 36, "600 K": 48, "900 K": 49}, "doping_at_that_power_factor_per_cm3": {"300 K": 1e+21, "600 K": 1e+21, "900 K": 1e+21}, "seebeck_coefficient_at_that_power_factor_microvolt_per_K": {"300 K": 244, "600 K": 308, "900 K": 331}, "gap_of_these_bands_eV": 3.14}, "ground_state": {"method": "r²SCAN", "program": "dft", "energy_above_hull_meV_per_atom": 17, "magnetic_order": "none"}, "notes_on_the_results": {"notes": ["HSE06's levels were calculated at every k-point. A rough fit to them, from r²SCAN's bands, served only to choose the first of those k-points.", "The bands have a gap of 3.14 eV, against a gap of 2.07 eV in r²SCAN with spin–orbit coupling.", "Within 0.3 eV of their top, the valence bands have maxima at Γ (one valley), at a point near k = (0.36, 0, 0) (2 valleys, 0.01 eV lower), at a point near k = (0, 0.5, 0.18) (2 valleys, 0.06 eV lower), at a point near k = (0.23, 0, 0.1) (2 valleys, 0.07 eV lower) and further off at other points. Here k is in the reciprocal axes of the conventional cell. Valleys with a barrier of under 15 meV between them count as one. Where two bands cross, the interpolation can make the crossing look like a valley.", "The sums count the calculated bands' states within 1.2 eV of the band edges, with BoltzTraP2's limit on the Fermi function's argument (fd._FD_XMAX) set to 60. For the second set, our script finds the mean squared velocity at each energy in bins of 0.005 meV, on up to eight randomly shifted k-meshes.", "BoltzTraP2 interpolated the bands from 273 k-points that symmetry leaves distinct, and misses further points near the edges by about 3 meV. As a check, the sums were repeated with those further points in the interpolation, with other random shifts. That changes the given tables of Seebeck coefficients and conductivities by 1% or less, with a coefficient's size taken as at least 86 μV/K and at most 500.", "The highest power factor is sought among the dopings of 10¹⁷ to 10²¹ per cm³ that give the coefficient the carriers' own sign, and leave the Fermi level within 0.5 eV of the gap. At 300, 600 and 900 K it is still rising at one of those limits.", "The remaining notes are on the crystal's structure and ground state.", "The crystal lies 17 meV per atom above another structure of this formula, one from the Materials Project in space group P4_2/mnm."]}, "run_times": {"this_property": ["r²SCAN+SOC single point with band energies, 6 runs (12 atoms, 72 k-points): from 7 s (bands at 12 k-points) to 24 s (bands at 124 k-points) on 16 vCPUs (AMD EPYC), summing to 83 s.", "r²SCAN+SOC single point with band energies (12 atoms, 72 k-points, bands at 4 k-points): 23 s on 4 vCPUs (AMD EPYC).", "Gaussian-process model of a hybrid's correction to the bands, 4 runs: 2 to 3 s each on 4 vCPUs, summing to 11 s.", "HSE06+SOC single point with band energies, 8 runs (12 atoms, 36 k-points, light settings): from 62 s (bands at 12 k-points) to 5.8 min (bands at 108 k-points) on 16 vCPUs, summing to 23 min.", "BoltzTraP2, band interpolation and Boltzmann transport, 2 runs (12 atoms, 12 bands): 31 s (273 irreducible k-points) and 42 s (305 irreducible k-points) on 4 vCPUs (Intel Xeon).", "BoltzTraP2, band interpolation and search for valleys (12 atoms, 12 bands, 273 irreducible k-points): 4 s on 4 vCPUs (Intel Xeon).", "Together these used 6.7 vCPU-hours."]}}